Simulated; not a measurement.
{"formula": "Al2Ge2O7", "space_group": "P2_1/c", "property": "surface energy and band edges", "of": {"face": "(0 0 1)", "termination": "half a plane of O, with O at 0.74 Å beneath it as cut"}, "method": {"name": "r²SCAN on a slab, with HSE06 for the band edges that are marked so", "program": "dft", "known_error": "In our tests on ten faces, ionisation energies were on average 0.4 eV off in HSE06 and 0.8 in r²SCAN, and up to 1.1 and 1.7 too low (MgO), and seven faces' affinities 0.3 and 0.4 eV off on average, and up to 0.9 and 1.2; the surface energy is untested."}, "notes": ["The band edges are the crystal's own, and leave out the face's states in the gap.", "The cut leaves half of one plane on each side, and a face that ends in a whole plane can have very different values.", "The cut breaks 8.4 Al–O (1.90 to 1.93 Å) and 2.1 Ge–O (1.71 Å) bonds per nm², for the two new faces together.", "The slab is bare and stoichiometric. A learned potential (PET-OMat) chose its cut and starting positions, from which r²SCAN relaxed it, with its middle held. A reconstruction may have been missed.", "The remaining notes are on the crystal's structure and ground state.", "The gap in r²SCAN is typically 20 to 30% too narrow, by our tests."], "caution": "Some of these results are doubtful; see the notes after them.", "values": {"surface_energy_J_per_m2": 0.91, "ionisation_energy_eV": 8.96, "electron_affinity_eV": 4.67, "ionisation_energy_hse06_eV": 9.83, "electron_affinity_hse06_eV": 4.37, "gap_at_face_eV": 3.34, "filled_surface_states_above_valence_top_eV": 0.94, "tensile_surface_stress_averaged_over_directions_N_per_m": 1.6, "outer_atoms_move_out_from_slab_middle_A": {"O": {"least": -0.06, "greatest": 0.71}}}, "structure": {"cell": {"a": 4.972, "b": 9.604, "c": 5.405, "beta": 104.47}, "sites": [["Al", "4e", 0.335, 0.1912, 0.6622], ["Ge", "4e", 0.1613, 0.6017, 0.3199], ["O", "2a", 0, 0, 0], ["O", "4e", 0.1016, 0.2194, 0.3303], ["O", "4e", 0.3067, 0.0092, 0.6436], ["O", "4e", 0.4306, 0.7113, 0.4969]], "relaxed_in": "r²SCAN", "starting_structure": "a calculated one from the Alexandria database", "slab": {"atoms": 132, "thickness_A": 15.7, "surface_cell": {"a": 9.6, "b": 9.94, "gamma": 90.0}}}, "ground_state": {"method": "r²SCAN", "program": "dft", "energy_above_hull_meV_per_atom": 73, "magnetic_order": "none"}, "notes_on_the_results": {"notes": ["Relaxing forms new Al–O bonds of 1.77 Å in place of severed ones.", "It moves O atoms by up to 1.8 Å, so the values are of a face that has rearranged, and may no longer end as it was cut.", "The surface stress isn't converged with thickness: a thinner slab gives 1.2 N/m.", "The remaining notes are on the crystal's structure and ground state.", "Another structure of this formula, a measured one (COD 1001676) in space group C2/c, lies 45 meV per atom below the crystal."]}, "run_times": {"this_property": ["The learned potential PET-OMat, first guess at the structure, which DFT may not use (22 atoms): 15 s on 4 vCPUs (AMD EPYC).", "The learned potential PET-OMat, screening and relaxations of candidate slabs, 4 runs: from 3.0 min (at most 128 atoms, 1 face) to 12 min (at most 128 atoms, 13 faces) on 16 vCPUs (AMD EPYC), summing to 28 min.", "r²SCAN relaxation in a fixed cell, 6 runs (cell with vacuum): from 22 s (44 atoms, 12 k-points, 6 steps) to 68 s (110 atoms, 6 k-points, 8 steps) on 16 vCPUs, summing to 4.3 min.", "r²SCAN single point, 9 runs: from 13 s (44 atoms, 45 k-points) to 63 s (132 atoms, 9 k-points, cell with vacuum) on 16 vCPUs (AMD EPYC), summing to 4.2 min.", "r²SCAN single point, 3 runs: from 11 s (22 atoms, 60 k-points) to 26 s (44 atoms, 9 k-points, cell with vacuum) on 4 vCPUs (AMD EPYC), summing to 48 s.", "r²SCAN single point with band energies, 3 runs (cell with vacuum): from 63 s (110 atoms, 12 k-points, bands at 18 k-points) to 2.1 min (132 atoms, 9 k-points, bands at 14 k-points) on 16 vCPUs (AMD EPYC), summing to 4.2 min.", "r²SCAN single point with band energies, 2 runs (22 atoms, bands at 1 k-point): 8 s (24 k-points) and 11 s (32 k-points) on 4 vCPUs (AMD EPYC).", "HSE06 single point with band energies (22 atoms, 24 k-points, bands at 1 k-point): 15 s on 16 vCPUs (AMD EPYC).", "HSE06 single point, 3 runs (cell with vacuum): from 51 s (44 atoms, 9 k-points) to 2.7 min (88 atoms, 4 k-points) on 16 vCPUs (AMD EPYC), summing to 5.4 min.", "Together these used 12 vCPU-hours.", "These runs were for 3 cuts of its faces together."]}}